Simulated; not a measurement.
{"property": "capture of carriers at a defect's level", "host": "germanium", "formula": "Ge", "space_group": "Fd-3m", "defect": "a vacancy of Ge next to an interstitial H", "symbol": "v_Ge–H_i", "level": "(-2/-3)", "series": ["Capture at the levels of v_Ge–H_i in germanium", "Capture at the (-2/-3) level of v_Ge in germanium, alone and with a neighbouring defect", "Capture at the (-2/-3) level of H_i in germanium, alone and with a neighbouring defect"], "method": "Every value is calculated by DFT, and not measured, in our plane-wave PAW DFT code. Each is under its method's name: the screened hybrid HSE06; DD-r²SCAN, which is r²SCAN with a share of 1/ε∞ = 0.065 of unscreened exact exchange; the middle-range hybrid HISS; or plain r²SCAN, whose gap is too narrow. The cell has 216 sites, on the measured lattice (at 298 K, doi:10.1107/S0021889875010965), with a shifted 2×2×2 k-mesh and smooth cutoffs centred on 480 eV (HSE06 and HISS) and 510 eV (DD-r²SCAN and r²SCAN). The defect's runs and the band edges take large frozen cores for Ge. Each charge's start came from a search of many sites, shapes and spins in r²SCAN and HSE06, on an earlier build. HSE06 relaxed those starts. To find two states that a downhill path joins, one charge's structure is then given the other charge and relaxed. Each method relaxed both states at those spins, and followed each along the line through the minima, with closed shells kept unpolarised. Lower electronic states were searched for at both minima's structures, and not at the other points. The points take a looser SCF tolerance than the default, which moved a test's energy by under 0.2 meV. Where the carrier leaves its orbital on the defect, the difference of the two curves is extended as a straight line. Levels have Kumagai and Oba's correction (Phys. Rev. B 89, 195205), and count from that method's own band edges. Cross-sections follow Alkauskas, Yan and Van de Walle (Phys. Rev. B 90, 075202), on each method's anharmonic curves. All take HSE06's electron–phonon coupling with the bands within 26 meV of the edge, uncorrected for the cell's charge, and a point charge's Sommerfeld factor at HSE06's harmonic mean mass. That analysis is by our own code. There is no spin–orbit coupling, dispersion term, vibrational entropy or narrowing of the gap by vibrations.", "lab_check": {"result": "This kind missed most of the marks that were set before it was compared with measurements. Only its levels passed. The figures are HSE06's, mostly for Si, Ge and GaN, and no gate oxide or silicon nitride was checked.", "levels": "Passed in HSE06 and DD-r²SCAN, and missed in the other two. 55 of 57 were found, and missed by 0.13 eV on average (10% of the gap), and by up to 0.67. DD-r²SCAN's missed by 0.13, HISS's by 0.18 and r²SCAN's by 0.28. Differences within a host missed by 0.14 eV, which is 90% of their mean size, though those over 0.2 eV had the right sign in 93% of pairs. The only three in oxides (Ga₂O₃ and ZnO) were all about 0.4 eV too shallow (34 to 71% of their depth). HSE06's gaps of GaN and AlN are 8% too narrow, and the other hybrids' 5 to 16% too wide. Oxides' gaps may be further off.", "relaxation_energies": "Missed. 20 were too large by 0.17 eV on average (53% of the measured mean), as an offset and not a factor, and the other hybrids' were larger still. In GaN about 0.07 eV of that comes from how the measured ones are defined. Changes within a host were good to 28%, and those over 0.1 eV had the right sign in 96% of pairs. Ten phonon energies were 37% too low, largely as they leave out the ions beyond the cell.", "light": "Missed. All 16 energies were too low, by 0.45 eV on average (17%; DD-r²SCAN's missed by 12% and HISS's by 11%) and by up to 1.3 in ZnO, though changes over 0.2 eV within a host all had the right sign. Ten widths in GaN were within 11% on average, but their order was unreliable.", "cross_sections": "Missed badly. 30 of 44 got a value. The 16 that release under three times their relaxation energy were off by a median factor of 10, and by up to 10⁵. The other 14 were off by a median factor of about 6,000, and by up to 10¹⁰ or more, nearly all too low, as were all 7 at attractive centres.", "barriers": "Missed. The cross-sections' own had a value for only 11, which missed by 0.02 eV on average, or as much as their size. Of the 16 classical barriers on the curves, 8 were under 0.1 eV, and the rest were 0.12 to 2.3 eV. So a high barrier or a small cross-section here doesn't show that the real capture is slow."}, "known_error": "A random sample, of 69 levels of 25 defects, was repeated in HSE06 in a cell about twice as large, at one k-point. In gaps over 2 eV the levels moved by 0.3% of the gap on average, the relaxation energies by 1.5% of their mean and the barriers by 5% of theirs. In narrower gaps those were 1.3%, 7% and 27%, the last mostly in a few cases. Cross-sections typically moved under twofold, but at worst by over 10⁵ (in Ge). By the later, fuller set of those repeats, about one in nine distances between the minima, and one in seven Huang–Rhys factors, moved by 10% or more. Searching 26 crossings in all coordinates changed their barriers by about 20% of their mean, and lowered 5 by over 0.1 eV. In a small cell, VASP's HSE06 repeated 172 sums of the two relaxation energies to 0.3% of their mean in the wider gaps, and to 0.5% in the narrower. In one more it ended in another electronic state, and was 55% higher. A barrier that rests on an extended curve is rough. Searching 61 defects again, with three times the random moves, found a lower state at 7 of their 183 stable charges (4%).", "definitions": "Q is the mass-weighted distance along the straight line from the higher charge's minimum (x = 0) to the lower's (x = 1). A charge's relaxation energy is its energy at the other's structure above its own minimum. Its phonon energy is from the cell's curvature along Q about that minimum, and its Huang–Rhys factor counts the phonons in its relaxation. A barrier on the curves is the least classical energy at which the two states meet, with the carrier at its band's edge. Tunnelling or a crossing off the line can make a real activation energy far lower, and a repulsive centre's field adds to it. Marcus's is (released − λ)²/4λ, for the mean relaxation energy λ, where the two are within twofold. A capture is inverted if it releases more than the final charge's relaxation energy. Light's energies are vertical ones, between the level and that band's edge. They're given where they lie in the gap and both charges keep the carrier on the defect, and don't show that it glows. A width is at half height, for a Gaussian. It takes one vibration along the line for all those in the cell, and so is narrower than they would give wherever soft and stiff ones both take part. A cross-section is for direct capture by many phonons alone, into one final structure, and is the coefficient over √(3kT/m), with the density-of-states mass. It leaves out capture through excited or hydrogen-like states, other vibrations, Auger capture and light, so a real one can be far larger. The carrier is taken to be in its band, though many oxides trap holes by themselves. A host's atom between the sites, with an empty site beside it, has sometimes just swung aside by about 1 Å, with its bonds whole. A small v is a vacancy.", "notes_with_values_in_HSE06_unless_they_name_another_method": ["Some of these results are doubtful; see the notes after them."], "band_gap_eV": {"HSE06": 0.79, "DD-r²SCAN": 0.7, "HISS": 1.06, "r²SCAN": 0.45}, "level_above_valence_band_eV": {"HSE06": 0.6, "DD-r²SCAN": 0.59, "HISS": 0.81, "r²SCAN": 0.49}, "distance_between_the_minima_u½Å": {"HSE06": 1.56, "DD-r²SCAN": 1.47, "HISS": 2.72, "r²SCAN": 1.31}, "longest_move_of_an_atom_Å": {"HSE06": 0.06, "DD-r²SCAN": 0.06, "HISS": 0.2, "r²SCAN": 0.05}, "states": [{"charge": -2, "net_spin_μB": 1, "structure_in_HSE06": "One H lies between the sites, with 1 Ge at 1.54 Å. A 4-fold site of Ge is empty, 1.05 Å from the H.", "relaxation_is_a_rough_one_from_an_extended_curve_in": "HISS", "relaxation_energy_eV": {"HISS": 0.15, "r²SCAN": 0.04}, "phonon_energy_meV": {"HISS": 13}, "Huang_Rhys_factor": {"HISS": 12.0}}, {"charge": -3, "net_spin_μB": 0, "structure_in_HSE06": "One H lies between the sites, with 1 Ge at 1.54 Å. A 4-fold site of Ge is empty, 1.04 Å from the H.", "relaxation_energy_eV": {"HISS": 0.17}, "phonon_energy_meV": {"HISS": 14}, "Huang_Rhys_factor": {"HISS": 12.0}}], "electron_capture": {"reaction": "v_Ge–H_i(-2) + e⁻ → v_Ge–H_i(-3)", "centre": "repulsive", "energy_released_eV": {"HSE06": 0.2, "DD-r²SCAN": 0.11, "HISS": 0.25, "r²SCAN": -0.05}, "barrier_on_the_curves_eV": {"HISS": 0.01}, "Marcus's_barrier_eV": {"HISS": 0.01}, "emitted_light_eV": {"HISS": 0.08}}, "hole_capture": {"reaction": "v_Ge–H_i(-3) + h⁺ → v_Ge–H_i(-2)", "centre": "attractive", "energy_released_eV": {"HSE06": 0.6, "DD-r²SCAN": 0.59, "HISS": 0.81, "r²SCAN": 0.49}, "barrier_rests_on_an_extended_curve_in": "HISS", "barrier_on_the_curves_eV": {"HISS": 0.79}, "Marcus's_barrier_eV": {"HISS": 0.66}, "absorbed_light_that_frees_the_carrier_eV": {"HISS": 0.99}}, "agreement_between_methods": {"the_level_lies": {"in the gap's upper half": "HSE06, DD-r²SCAN and HISS", "outside the gap": "r²SCAN"}}, "atoms_in_HSE06": {"bonds_and_near_distances_that_change_most_Å_from_-2_to_-3": ["Ge3–Ge2 3.292 → 3.201", "Ge4–Ge1 3.839 → 3.766", "Ge1–Ge3 3.820 → 3.767", "Ge4–Ge10 2.477 → 2.493", "Ge7–Ge11 2.473 → 2.458", "Ge8–Ge12 2.473 → 2.458", "Ge13–Ge5 2.472 → 2.458", "Ge6–Ge14 2.472 → 2.458", "Ge9–Ge3 2.482 → 2.493"], "shortest_distances_between_a_vacancy's_neighbours_Å": ["Ge–Ge 3.24 → 3.20 (4.00 in the perfect crystal)", "Ge–Ge 3.24 → 3.20 (4.00 in the perfect crystal)", "Ge–Ge 3.29 → 3.20 (4.00 in the perfect crystal)", "Ge–Ge 3.82 → 3.77 (4.00 in the perfect crystal)", "Ge–Ge 3.82 → 3.77 (4.00 in the perfect crystal)", "Ge–Ge 3.84 → 3.77 (4.00 in the perfect crystal)"], "columns": "atom | place at x = 0, in Å from the defect's middle | move to x = 1, in Å | moments at x = 0 and 1, in μB", "nearest_atoms": ["H1 | 0.30 0.30 0.30 | -0.01 0.00 -0.01 | 0.01 0.00", "Ge1 | 1.19 1.20 1.19 | -0.01 -0.01 -0.01 | 0.01 0.00", "Ge2 | -1.52 -1.47 0.80 | 0.06 0.00 -0.01 | 0.09 0.00", "Ge3 | 0.80 -1.47 -1.52 | -0.01 0.00 0.06 | 0.09 0.00", "Ge4 | -1.51 0.80 -1.51 | 0.04 0.00 0.04 | 0.15 0.00", "Ge5 | 2.41 -3.03 -0.38 | 0.01 -0.02 -0.02 | 0.04 0.00", "Ge6 | -0.38 -3.03 2.41 | -0.02 -0.02 0.01 | 0.04 0.00", "Ge7 | -3.05 2.42 -0.35 | -0.01 0.01 -0.04 | 0.04 0.00", "Ge8 | -0.35 2.42 -3.05 | -0.04 0.01 -0.01 | 0.04 0.00", "Ge9 | -0.27 -3.07 -3.08 | 0.01 0.01 0.02 | 0.01 0.00", "Ge10 | -3.08 -0.29 -3.08 | 0.02 0.04 0.02 | 0.02 0.00", "Ge11 | -4.50 3.90 -1.70 | -0.01 0.01 0.00 | 0.02 0.00", "Ge12 | -1.70 3.90 -4.51 | 0.00 0.01 -0.01 | 0.02 0.00", "Ge13 | 3.90 -4.50 -1.70 | 0.01 -0.01 0.01 | 0.02 0.00", "Ge14 | -1.70 -4.50 3.90 | 0.01 -0.01 0.01 | 0.02 0.00"]}, "host_crystal": {"primitive_cell_Å": ["0.0000 2.8289 -2.8289", "-2.8285 -2.8288 0.0000", "0.0000 2.8289 2.8289"], "supercell_matrix": [[3, 6, 3], [3, 0, 3], [3, 0, -3]], "nearest_image_Å": 17, "means_over_directions_in_HSE06": {"optical_permittivity": 15.36, "static_permittivity": 15.4}, "masses_of_one_band_and_valley_in_HSE06": {"electron": {"density_of_states": 0.21, "harmonic_mean": 0.12}, "hole": {"density_of_states": 0.39, "harmonic_mean": 0.077}}}, "notes_on_the_results": {"notes_with_values_in_HSE06_unless_they_name_another_method": ["In HSE06, DD-r²SCAN and r²SCAN v_Ge–H_i(-2) has a partly filled level, so its values are less sure.", "In HSE06, DD-r²SCAN and r²SCAN the two states didn't keep one localised orbital and their own minima along the line, so there are no curves.", "In r²SCAN the level lies outside the gap, so one of the two charges would give up its carrier to a band."]}, "run_times": ["HSE06 relaxation and search for lower electronic states in our DFT code, 3 runs (216 atoms): 43 to 65 s each on one H200.", "HSE06 in our DFT code: both charges' relaxations, the points of both curves, and the searches for lower electronic states (216 atoms): 504 s on one H200.", "HSE06 relaxation of the perfect supercell, and band edges in the primitive cell, in our DFT code (216 atoms): 23 s on one H200.", "HSE06 electron–phonon couplings with the band edges in our DFT code (216 atoms): 157 s on one H200.", "DD-r²SCAN in our DFT code: both charges' relaxations, the points of both curves, and the searches for lower electronic states (216 atoms): 604 s on one H200.", "DD-r²SCAN relaxation of the perfect supercell, and band edges in the primitive cell, in our DFT code (216 atoms): 24 s on one H200.", "HISS in our DFT code: both charges' relaxations, the points of both curves, and the searches for lower electronic states (216 atoms): 656 s on one H200.", "HISS relaxation of the perfect supercell, and band edges in the primitive cell, in our DFT code (216 atoms): 38 s on one H200.", "r²SCAN in our DFT code: both charges' relaxations, the points of both curves, and the searches for lower electronic states (216 atoms): 4,823 s on 32 vCPUs (AMD EPYC).", "r²SCAN relaxation of the perfect supercell, and band edges in the primitive cell, in our DFT code (216 atoms): 76 s on 32 vCPUs (AMD EPYC)."]}